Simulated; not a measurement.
{"material": "amorphous Zr₆₇Y₃₃ oxide", "family": "amorphous high-κ oxides", "design": {"base": "Zr", "second": "Y", "second_percent": 33, "third": null, "third_percent": 0, "fourth": null, "fourth_percent": 0, "nitrogen": 0}, "nominal_atomic_percent": {"O": 64.73, "Y": 11.64, "Zr": 23.63}, "method": "The learned potential PET-MAD-S 1.6 cooled 6 melts of about 102 atoms (starting temperature 4000 to 4400 K) at 88 to 280 K/ps, with its pressure corrected to DFT's, to 45% of their starting temperature, and then to 300 K in a few ps. r²SCAN+rVV10 then relaxed each glass's atoms and volume at 0 K. Springs kept the hot anions from pairing. So fast a quench leaves more disorder than a real glass has, and the composition may really crystallise or unmix. VASP then calculated the cells in r²SCAN+rVV10 at one k-point, without spin. A cell counts as relaxed if no force is over 0.15 eV/Å. A learned potential proposes how the ions follow a strain or a field, and directions in which it slides are pinned. That can leave one cell's modulus a fifth too high. The moduli are Voigt's averages, an upper bound. Neighbours are counted within 1.32 times the cation's usual distance to its three nearest anions, and their means are over the cations. The mean bond length averages each kind of bond's median. The formation energy is from the elements' crystals and molecules, whose runs had their own cutoff and k-meshes, with no correction. The electrons' responses are plain r²SCAN's. The spectrum is of independent electrons on a finer mesh, with the empty bands raised by HSE06's shift. Tauc's line is fitted where α is 30,000 to 200,000 per cm, and no gap is given where it ends well below the cells' lowest transitions. The index is at 633 nm, from ε∞ in a finite field, with that spectrum's dispersion.", "check_against_measurements": {"summary": "Against measurements on dense films and bulk glasses of oxides and oxynitrides, this method's mean error, and its root-mean-square error in a change, were: density 1% low and 5% (45 cases); Young's modulus 18% low and 21% (29 cases); index 1% high and 3% (34 cases); dielectric constant κ 3% low and 37% (76 cases); Tauc gap 13% low and 23% (31 cases, and 1 with no value). Over amorphous materials of all sorts, they were 1% high and 2% for 50 bond lengths, and 1% high and 13% for 53 coordination numbers. No formation energy or thermal conductivity was compared.", "properties": {"density": {"bar": "met", "least_change_taken_as_resolved": "12%"}, "Young's modulus": {"bar": "missed, with an error in a change of 21% (23% among films), against a bar of 11% and 64% for predicting no change", "least_change_taken_as_resolved": "26%"}, "refractive index": {"bar": "missed, with an error in a change of 4.1% among films, against a bar of 3.5% and 19% for predicting no change", "least_change_taken_as_resolved": "7%"}, "dielectric constant κ": {"bar": "missed, with an error in a change of 37% (45% among films), against a bar of 15% and 90% for predicting no change", "least_change_taken_as_resolved": "57%"}, "Tauc gap": {"bar": "missed, with an error in a change of 23%, against a bar of 9% and 39% for predicting no change", "least_change_taken_as_resolved": "26%"}, "mean bond length": {"bar": "missed, with an error in a change of 2.7% among films, against a bar of 2% and 22% for predicting no change", "least_change_taken_as_resolved": "4%"}, "mean coordination number": {"bar": "missed, with an error in a change of 13% (15% among films), against a bar of 10% and 69% for predicting no change", "least_change_taken_as_resolved": "17%"}}}, "known_limit": "In the comparison with measurements, five of nine films with much La or Zr had a calculated κ of 1.6 to 1.8 times the measured one, though two of LaLuO₃ had a third too little. So a rise in κ that comes from adding either may not be real.", "density_g_per_cm3": {"mean": 5.408, "standard_error": 0.029, "cells": 6}, "youngs_modulus_gpa": {"mean": 133.503, "standard_error": 4.37, "cells": 6}, "refractive_index": {"mean": 2.115, "standard_error": 0.004, "cells": 4}, "static_dielectric_constant": {"mean": 22.009, "standard_error": 0.714, "cells": 4}, "tauc_gap_ev": {"mean": 5.146, "standard_error": 0.043, "cells": 4}, "mean_coordination": {"mean": 6.491, "standard_error": 0.059, "cells": 6}, "mean_bond_length_angstrom": {"mean": 2.192, "standard_error": 0.003, "cells": 6}, "formation_energy_ev_per_atom": {"mean": -3.74, "standard_error": 0.007, "cells": 6}, "reuss_lower_bound_on_youngs_modulus_gpa": 116.534, "neighbours": {"O": {"Y": {"number": 1.225, "median_distance_angstrom": 2.314}, "Zr": {"number": 2.316, "median_distance_angstrom": 2.127}}, "Y": {"O": {"number": 6.736, "median_distance_angstrom": 2.314}}, "Zr": {"O": {"number": 6.368, "median_distance_angstrom": 2.127}}}, "spectrum": {"note": "Near and below the gap it includes the defect states that so fast a quench leaves.", "photon_energy_ev": [4.1, 4.6, 5.1, 5.6, 6.1, 6.6, 7.1, 7.6, 8.1], "epsilon_2": [0.0, 0.0, 0.017, 0.342, 1.333, 2.926, 4.279, 5.156, 5.52]}, "notes_on_the_results": {"remarks": ["1 of the 6 melts showed Bragg peaks at first, and ended amorphous only when cooled again, faster.", "HSE06's highest filled and lowest empty levels at Γ, which may be a defect's, lie 4.96, 5.03, 5.36, 5.03 eV apart in the cells. It puts the six levels on each side of the gap 1.11 eV further apart, on average, than r²SCAN does.", "Tauc's line is fitted to the cells' mean r²SCAN spectrum of independent electrons, raised by that much, where α is 30,000 to 200,000 cm⁻¹. α first reaches 10,000 cm⁻¹ at 5.35 eV and 100,000 cm⁻¹ at 5.95 eV.", "The cells' own indices are 2.121, 2.122, 2.111, 2.107, and those cells' mean density is 5.372 g/cm³."]}, "run_times": ["melt and quench on the learned potential PET-MAD-S 1.6 (with VASP's single points, to correct its pressure), 6 runs (102 atoms): 3,459 to 13,391 s each on 4 vCPUs (AMD EPYC, Intel Xeon).", "r²SCAN+rVV10 relaxation in VASP, 6 runs (102 atoms): 459 to 860 s each on 16 vCPUs (AMD EPYC).", "r²SCAN response to a field in VASP, 4 runs (102 atoms): 1,248 to 3,194 s each on 16 vCPUs (AMD EPYC, Intel Xeon).", "r²SCAN+rVV10 force constants in VASP, 4 runs (102 atoms): 544 to 1,211 s each on 16 vCPUs (AMD EPYC, Intel Xeon).", "r²SCAN+rVV10 elastic constants in VASP, 6 runs (102 atoms): 848 to 1,456 s each on 16 vCPUs (AMD EPYC, Intel Xeon).", "HSE06 levels in VASP, 4 runs (102 atoms): 233 to 412 s each on 16 vCPUs (Intel Xeon).", "r²SCAN optical spectrum in VASP, 4 runs (102 atoms): 606 to 1,803 s each on 16 vCPUs (AMD EPYC, Intel Xeon)."]}